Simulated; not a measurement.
{"step": "Al(iPr-amd)I* → AlI* + iPr-amd*", "abbreviations": {"iPr-amd": "N,N'-diisopropylacetamidinate, C8H17N2"}, "face": "CoAl(110)", "about": "Part of a network of reactions for the thermal atomic layer deposition of CoAl on itself. The slab was cut from the crystal at rev-vdW-DF2's lattice (a = 2.839 Å), and is 6.2 Å thick, with its lowest 50% of atoms held and Al and Co outermost. It's the face that NiAl and RhAl have lowest in rev-vdW-DF2, and its surface energy is 5% above that of CoAl's own lowest, (210), at the middle of the film's range of chemical potentials. In rev-vdW-DF2's tests of this slab with Cl, CO and an adatom, a finer k-mesh than the energies' moved an energy of adsorption by up to 0.02 eV (0.8%), a wider cell (where the site was the same) by 0.006 eV (0.3%), and more held layers by 0.04 eV (1.9%), where the percentages are of those energies' mean size. The clean slab has no moment in rev-vdW-DF2, but r²SCAN+rVV10 has a magnetic state that is 41 meV an atom lower, which isn't used.", "method": "Plane-wave PAW DFT in our DFT code. rev-vdW-DF2 made the structures and vibrations, from starts that learned potentials proposed, and r²SCAN+rVV10, optB88-vdW and RPBE are single points on those structures. optB88-vdW is close kin to rev-vdW-DF2, so their agreement shows little, and RPBE has no dispersion, so it binds large fragments too weakly. A star marks what is adsorbed. Each fragment is alone in its cell on a clean face, where a film that grows is crowded and rough. Energies are electronic, with no zero-point energy unless they say so. The slab is Al56Co56, with its lowest 56 atoms held, in a cell of 1.60 nm² by 25 Å, with a dipole correction. Its k-mesh is 2×2 shifted for structures and 2×2 shifted for energies, which are extrapolated from a Gaussian smearing of 0.2 eV. Each energy had a search for lower electronic states. rev-vdW-DF2's also tested for a magnet, and the other methods have spin only where it found one. Wavenumbers are with the slab held still, so by the reduced mass the stretch of a bond to one of its atoms is too low, by up to about half where that atom is much the lighter. Reactants and products are each at their lowest found, and apart, from runs that aren't among those timed here. Atoms count as bonded within 1.22 times the sum of their covalent radii plus 0.1 Å, and hollows of different stacking aren't told apart.", "search": "The learned potential PET-MAD began 32 scans, and refined the lowest, which it also tried at 24 other places. Another learned potential climbed from 32 copies of the lowest tops. A second search began from a low pose of Al(iPr-amd)I* that DFT had relaxed. DFT tried 4 of the lowest paths, and a lower one may exist. Moves between sites and conformers are taken to be faster than the step. One calculator jumped between all these structures, which is the likely cause of any warning on its trajectory's energy.", "known_errors": ["Against 15 barriers of small molecules on Ru, Rh, Ir and NiAl, derived from measurements (three are those of functionals that match molecular beams, one of them RPBE), the mean absolute error was 0.41 eV (46% of the mean size) in rev-vdW-DF2, 0.50 (55%) in r²SCAN+rVV10, 0.35 (39%) in optB88-vdW and 0.16 (18%) in RPBE. On average rev-vdW-DF2 put the 7 from the gas 0.56 eV (77%) too low, the 5 splittings on the surface 0.29 eV (31%) too low and the 3 recombinations 0.28 eV (22%) too high. In rev-vdW-DF2, 29 differences between them of over 0.2 eV (0.87 on average) were 58% off, and 86% had the right sign. So rev-vdW-DF2 missed our pass mark (0.2 eV and 25%, with differences under 50% off and 85% right in sign). RPBE met it. Trends between faces are barely tested. No measured case had a halogen, a precursor or a large ligand, or was on Mo or a silicide.", "In all 26 whole reactions that were checked against tabulated enthalpies (of metal halides, carbonyls and RuO₄), all four methods put the way from the gaseous precursor to the film too far uphill, by a mean 1.6 to 1.9 eV a molecule (47% to 57% of the mean size). Their spread doesn't show this error, and how it's shared among the steps is unknown.", "A random 162 steps were searched again on PET-MAD alone, about three times as hard and from another seed. In rev-vdW-DF2 its top was over 0.1 eV lower (about 14% of a typical barrier) in 24, and that much higher in 11. Only 10 of the lower ones were converged saddles that lead to the products, and those were at most 0.5 eV lower.", "As a test of the program alone, VASP made r²SCAN+rVV10 single points on the same structures for 1099 steps of smaller fragments without spin. Its barriers differed from our DFT code's by a mean 0.004 eV (0.6% of their mean size), and by at most 0.03."], "outcome": "The top is a saddle that was converged on DFT's forces, with a negative curvature along its mode. DFT relaxations from its two sides gave the structures before and after it. Those could stop at 0.05 eV/Å, so either may be a shelf and no true minimum.", "top_above_the_reactants_eV": {"rev-vdW-DF2": 1.57, "r²SCAN+rVV10": 1.66, "optB88-vdW": 1.55, "RPBE": 2.27, "range": "0.72 eV, 41% of their mean size (0.11 eV without RPBE)"}, "reaction_energy_eV": {"rev-vdW-DF2": 1.03, "r²SCAN+rVV10": 1.03, "optB88-vdW": 1.09, "RPBE": 1.83, "range": "0.80 eV, 64% of their mean size (0.06 eV without RPBE)", "signs": "agree"}, "rates": {"about": "By transition-state theory, at kT/h over the highest in free energy of the top and the two sides, with no tunnelling, diffusion or count of equivalent paths. Where two fragments meet, a constant is per site, and is to be multiplied by both coverages. The adsorbate's atoms vibrate harmonically on a rigid slab, with imaginary modes and those under 50 cm⁻¹ raised to that, which understates the entropy of what is loosely bound.", "°C": [200, 300, 400], "forward": {"rev-vdW-DF2_zero_point_change_to_the_top_eV": -0.05, "rev-vdW-DF2_prefactor_over_the_top_at_300_°C_per_s": "5.6e+10", "log10_rate_constant_per_s": {"rev-vdW-DF2": [-5.5, -2.7, -0.7], "r²SCAN+rVV10": [-6.4, -3.5, -1.4], "optB88-vdW": [-5.2, -2.5, -0.5], "RPBE": [-12.9, -8.8, -5.9], "range": [7.7, 6.3, 5.4], "range_without_RPBE": [1.2, 1.0, 0.9]}}, "backward": {"rev-vdW-DF2_zero_point_change_to_the_top_eV": -0.01, "rev-vdW-DF2_prefactor_over_the_top_at_300_°C_per_s": "2.1e+13", "log10_rate_constant_per_s": {"rev-vdW-DF2": [7.6, 8.6, 9.3], "r²SCAN+rVV10": [6.6, 7.8, 8.7], "optB88-vdW": [8.5, 9.4, 10.0], "RPBE": [8.7, 9.5, 10.1], "range": [2.1, 1.7, 1.4], "range_without_RPBE": [1.9, 1.6, 1.3]}}}, "in_rev-vdW-DF2": {"apart": {"Al(iPr-amd)I*": "Al to 2 Al and 2 Co; I to 2 Al and 2 Co", "AlI*": "Al to 2 Al and 2 Co", "iPr-amd*": "C to 1 Co; N to 1 Al and 1 Co (×2)"}, "along_the_path": {"before": {"eV_against_the_top_on_the_structures_mesh": -0.15, "parting_Al1–N18_Å": 2.04, "bonded": "Al to 2 Al and 1 Co; N to 1 Co; N to 1 Al"}, "top": {"eV_against_the_top_on_the_structures_mesh": 0.0, "parting_Al1–N18_Å": 2.58, "bonded": "Al to 3 Al and 1 Co; N to 1 Co; N to 1 Al; H to 1 Co"}, "after": {"eV_against_the_top_on_the_structures_mesh": -0.38, "parting_Al1–N18_Å": 3.8, "bonded": "Al to 2 Al and 2 Co; N to 1 Co; N to 1 Al; H to 1 Co"}}, "at_the_top": {"bonds_to_the_slab_Å": {"Al1–Co(s)": [2.19], "Al1–Al(s)": [2.82, 3.08, 3.1], "N7–Co(s)": [2.02], "N18–Al(s)": [2.03], "H23–Co(s)": [1.84]}, "own_bonds_Å": {"C2–C6": 1.51, "C6–N7": 1.32, "N7–C8": 1.5, "C8–C10": 1.53, "C8–C14": 1.53, "C6–N18": 1.38, "N18–C19": 1.49, "C19–C21": 1.52, "C19–C25": 1.53, "Al1–I29": 2.52}, "bader_charge_e": 0.0, "bader_charges_e": {"Al1": 1.51, "C2": 0.01, "C6": 0.93, "N7": -1.09, "C8": 0.31, "C10": 0.01, "C14": 0.02, "N18": -1.33, "C19": 0.33, "C21": 0.01, "C25": 0.0, "I29": -0.7}, "work_function_eV": {"clean": 5.01, "with_it": 4.1}, "d_band_centre_of_the_bonded_atoms_when_clean_eV": -0.72, "largest_move_of_a_slab_atom_Å": 0.24, "wavenumbers_cm-1": "139i 20 29 59 78 80 87 103 113 126 143 154 162 167 181 188 214 246 254 297 338 360 389 402 419 436 445 480 493 504 598 679 764 795 853 856 891 900 931 932 983 1006 1010 1065 1103 1114 1125 1139 1151 1256 1263 1278 1282 1303 1317 1336 1349 1352 1355 1371 1400 1410 1412 1422 1428 1429 1444 1445 1470 1499 2580 2779 2828 2891 2938 2940 2953 2961 2968 2977 2995 3014 3016 3023 3023 3037 3161", "structure_Å": "Al1 0.00 0.00 1.86; C2 -2.10 -2.34 4.32; H3 -1.38 -1.68 4.84; H4 -3.09 -2.11 4.69; H5 -1.87 -3.37 4.62; C6 -1.97 -2.18 2.82; N7 -2.97 -1.77 2.06; C8 -4.22 -1.29 2.73; H9 -4.81 -0.86 1.90; C10 -5.11 -2.42 3.25; H11 -5.26 -3.17 2.46; H12 -4.72 -2.93 4.14; H13 -6.11 -2.01 3.50; C14 -4.05 -0.06 3.63; H15 -3.45 0.70 3.11; H16 -3.58 -0.25 4.60; H17 -5.04 0.37 3.81; N18 -0.73 -2.44 2.26; C19 0.19 -3.26 3.09; H20 0.16 -2.88 4.13; C21 1.63 -3.11 2.66; H22 1.98 -2.07 2.63; H23 1.82 -3.60 1.65; H24 2.30 -3.68 3.33; C25 -0.22 -4.74 3.08; H26 0.44 -5.34 3.72; H27 -1.26 -4.89 3.39; H28 -0.13 -5.13 2.04; I29 0.47 0.66 4.25; Al(s) -0.65 2.35 -0.02; Al(s) 1.74 -0.97 -0.14; Al(s) -0.64 -2.56 0.23; Co(s) -0.59 -0.10 -0.24; Co(s) -2.97 -1.77 0.04; Co(s) 1.70 -3.43 -0.17"}}, "notes": ["Whatever has over nine atoms other than H is in a wider cell than the rest. Each energy is taken against its own cell's clean slab."], "doubts": ["Some of these results are doubtful; see the notes after them."], "notes_on_the_results": {"doubts": ["The top had the program's warning on its electronic state: unconfirmed nonmagnetic state."]}, "run_times": ["a search for a fragment's poses with the learned potential PET-MAD (141 atoms): 1,301 s on 16 vCPUs (AMD EPYC).", "a search for a step's saddles with the learned potential PET-MAD, 2 runs (141 atoms): 6,355 to 6,373 s each on 16 vCPUs (Intel Xeon).", "rev-vdW-DF2 search for a saddle and its ends in our DFT code, with the learned potential PET-MAD choosing the steps, 4 runs (141 atoms): 615 to 6,850 s each on 16 vCPUs (AMD EPYC, Intel Xeon).", "rev-vdW-DF2 relaxation of a slab in our DFT code (112 atoms): 90 s on 16 vCPUs (AMD EPYC).", "rev-vdW-DF2 single point on a slab in our DFT code, with a search for lower electronic states, 3 runs (112 to 141 atoms): 39 to 2,224 s each on 16 vCPUs (AMD EPYC).", "r²SCAN+rVV10 single point on a slab in our DFT code, with a search for lower electronic states, 2 runs (112 to 141 atoms): 169 to 229 s each on 16 vCPUs (AMD EPYC).", "optB88-vdW single point on a slab in our DFT code, with a search for lower electronic states, 2 runs (112 to 141 atoms): 59 to 92 s each on 16 vCPUs (AMD EPYC, Intel Xeon).", "RPBE single point on a slab in our DFT code, with a search for lower electronic states, 2 runs (112 to 141 atoms): 37 to 39 s each on 16 vCPUs (AMD EPYC).", "searches for saddles and their ends with a learned potential, and not DFT (141 atoms): 25 s on one shared H100.", "rev-vdW-DF2 force constants of an adsorbate by finite differences in our DFT code, 5 runs (141 atoms): 993 to 1,932 s each on 16 vCPUs (AMD EPYC, Intel Xeon)."]}